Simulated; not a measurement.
{"formula": "Sc3Zr2NbN6", "space_group": "C2/m", "property": "plasma frequency and Fermi velocity", "method": {"name": "r²SCAN", "program": "The DFT code and BoltzTraP2 26.3.1", "known_error": "In our tests on 28 metals, its plasma frequencies missed the measured ones by 13% in the median and were mostly too high, most of all in the magnets Fe and FeSn, at 1.7 and 2.6 times the measured."}, "notes": ["BoltzTraP2 interpolated the bands from 3312 irreducible k-points. The sums over the Fermi surface are at 300 K, without spin–orbit coupling. The plasma frequency is Drude's, unscreened. All electrons are taken to have one mean free path λ, which isn't calculated. Correlations that make electrons heavier are left out."], "structure": {"cell": {"a": 5.503, "b": 9.529, "c": 5.546, "beta": 109.37}, "sites": [["Sc", "2a", 0, 0, 0], ["Sc", "4g", 0, 0.3337, 0], ["Zr", "4h", 0, 0.1672, 0.5], ["Nb", "2d", 0, 0.5, 0.5], ["N", "4i", 0.2509, 0, 0.752], ["N", "8j", 0.2503, 0.1664, 0.2501]], "relaxed_in": "r²SCAN", "starting_structure": "a calculated one from the Alexandria database"}, "values": {"plasma_frequency_eV": 5.15, "rms_fermi_velocity_1e5_m_per_s": 6.07, "resistivity_times_mean_free_path_1e-16_ohm_m2": 11.9, "lowest_plasma_frequency_eV": 4.46, "highest_plasma_frequency_eV": 5.46, "resistivity_times_mean_free_path_along_best_axis_1e-16_ohm_m2": 10.7, "resistivity_times_mean_free_path_along_worst_axis_1e-16_ohm_m2": 14.8}, "ground_state": {"method": "r²SCAN", "program": "dft", "energy_above_hull_meV_per_atom": 60, "magnetic_order": "none"}, "notes_on_the_results": {"notes": ["The plasma frequency is 4.46 eV at 18° from c and 5.46 across that direction, with a root mean square of 5.15. On their own k-mesh, these sums have 0.31 states per eV and atom at the Fermi level.", "The resistivity times λ is 10.7 × 10⁻¹⁶ Ω m² along b, 11.0 at 18° from the normal to the bc plane and 14.8 at 18° from c, with a harmonic mean of 11.9."]}, "run_times": {"this_property": ["r²SCAN single point with band energies, 8 runs (12 atoms, 288 k-points): from 10 s (bands at 165 k-points) to 30 s (bands at 1,656 k-points) on 16 vCPUs (AMD EPYC), summing to 2.5 min.", "BoltzTraP2, band interpolation and Boltzmann transport, 3 runs (12 atoms, 5 bands): from 8 s (165 irreducible k-points) to 13 s (1,106 irreducible k-points) on 4 vCPUs (AMD EPYC), summing to 29 s.", "BoltzTraP2, band interpolation and Boltzmann transport (12 atoms, 5 bands, 3,312 irreducible k-points): 23 s on 32 vCPUs (AMD EPYC).", "Together these used 55 vCPU-minutes."]}}